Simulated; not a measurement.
{"formula": "Sr3Ge2B6O16", "space_group": "P-1", "property": "dielectric response", "method": {"name": "r²SCAN perturbation theory, at 0 K", "program": "dft", "known_error": "In our tests against measurements, in r²SCAN, electronic permittivities of main-group and closed-shell compounds were typically 4% too high (65 crystals), and static ones under 20 were 4% off (85, mostly measured at room temperature)."}, "notes": ["The indices and the reflectance, at normal incidence, hold well below the gap and above the vibrations, and the polarisability is by Clausius and Mossotti's relation. A single permittivity is a mean over directions, and the single index and the reflectance follow from the mean electronic permittivity. The principal indices are listed lowest first, and the birefringence is their spread.", "Tensors have x along a and y in the plane of a and b, and a Born tensor is that of the atom at its site's listed position, with a row for each direction of the field. An element's sites are numbered in the structure's order.", "The listed frequencies are harmonic, at Γ and transverse, with each degenerate set given once. Stability away from Γ wasn't calculated.", "The remaining notes are on the crystal's structure and ground state.", "The gap in r²SCAN is typically 20 to 30% too narrow, by our tests."], "values": {"static_permittivity": 8.39, "electronic_permittivity": 2.92, "ionic_permittivity": 5.48, "refractive_index": 1.71, "principal_refractive_indices": [1.675, 1.721, 1.726], "birefringence": 0.051, "reflectance_below_the_gap": 0.068, "electronic_polarisability_Å3_per_formula_unit": 27.5, "static_permittivity_tensor": [[8.16, -0.53, -0.1], [-0.53, 7.78, 0], [-0.1, 0, 9.23]], "electronic_permittivity_tensor": [[2.95, -0.04, 0], [-0.04, 2.82, 0.03], [0, 0.03, 2.98]], "born_charges_e": [{"site": "Sr1", "mean": 2.54, "tensor": [[2.66, 0.07, 0.04], [0.03, 2.44, 0.1], [0.07, 0.15, 2.52]]}, {"site": "Sr2", "mean": 2.58, "tensor": [[2.45, -0.05, -0.04], [0.04, 2.76, -0.06], [0.01, -0.1, 2.53]]}, {"site": "Ge", "mean": 3.16, "tensor": [[3.36, -0.33, -0.02], [-0.16, 2.89, 0.11], [0.12, 0.17, 3.21]]}, {"site": "B1", "mean": 2.53, "tensor": [[2.86, 0.23, 0.12], [0.01, 2.22, 0.26], [-0.16, 0.19, 2.5]]}, {"site": "B2", "mean": 2.16, "tensor": [[2.62, -0.27, -0.14], [-0.43, 1.04, -0.2], [0.03, -0.39, 2.81]]}, {"site": "B3", "mean": 2.45, "tensor": [[2.17, 0.09, 0.2], [-0.24, 2.49, 0.06], [-0.12, 0.25, 2.67]]}, {"site": "O1", "mean": -1.82, "tensor": [[-2.59, 0.11, 0.45], [0.15, -1.49, -0.2], [0.46, -0.18, -1.37]]}, {"site": "O2", "mean": -1.81, "tensor": [[-2.26, 0.1, 0.21], [0.23, -1.54, -0.03], [0.1, 0.04, -1.62]]}, {"site": "O3", "mean": -1.75, "tensor": [[-1.49, 0.34, -0.01], [0.44, -1.56, -0.52], [0.13, -0.59, -2.19]]}, {"site": "O4", "mean": -1.72, "tensor": [[-1.85, 0.23, -0.24], [0.36, -1.66, 0.32], [-0.32, 0.23, -1.65]]}, {"site": "O5", "mean": -1.77, "tensor": [[-1.51, -0.46, -0.15], [-0.35, -2.25, 0.14], [-0.14, 0.08, -1.53]]}, {"site": "O6", "mean": -1.79, "tensor": [[-1.52, 0.07, 0.51], [0.11, -1.61, -0.33], [0.58, -0.32, -2.23]]}, {"site": "O7", "mean": -1.71, "tensor": [[-2.0, -0.27, -0.51], [-0.36, -1.22, -0.06], [-0.35, 0.02, -1.91]]}, {"site": "O8", "mean": -1.78, "tensor": [[-1.58, 0.16, -0.41], [0.2, -1.3, 0.45], [-0.38, 0.51, -2.47]]}], "infrared_active_frequencies_cm-1": [86, 110, 117, 130, 148, 149, 158, 199, 242, 249, 257, 268, 298, 310, 329, 359, 413, 430, 486, 525, 564, 599, 617, 671, 680, 754, 768, 779, 831, 857, 868, 890, 916, 978, 1005, 1033, 1070, 1270, 1372], "permittivity_that_each_adds": [0.64, 0.33, 0.34, 0.38, 0.52, 0.36, 0.36, 0.11, 0.16, 0.18, 0.19, 0.09, 0.1, 0.25, 0.1, 0.03, 0.01, 0.02, 0.05, 0.02, 0.0, 0.06, 0.03, 0.01, 0.02, 0.07, 0.01, 0.02, 0.08, 0.08, 0.32, 0.02, 0.19, 0.01, 0.13, 0.02, 0.04, 0.04, 0.07], "other_optical_frequencies_cm-1": [83, 100, 114, 138, 155, 164, 168, 191, 213, 228, 267, 279, 304, 327, 340, 384, 398, 417, 477, 532, 553, 594, 629, 664, 730, 754, 757, 789, 824, 856, 874, 882, 894, 950, 997, 1076, 1095, 1252, 1372], "highest_polar_longitudinal_frequency_cm-1": 1432}, "structure": {"cell": {"a": 5.005, "b": 7.343, "c": 8.483, "alpha": 76.49, "beta": 77.2, "gamma": 89.74}, "sites": [["Sr", "1a", 0, 0, 0], ["Sr", "2i", 0.0967, 0.593, 0.7575], ["Ge", "2i", 0.2991, 0.1856, 0.553], ["B", "2i", 0.2707, 0.7422, 0.3042], ["B", "2i", 0.46, 0.3117, 0.9606], ["B", "2i", 0.4611, 0.0903, 0.2409], ["O", "2i", 0.0293, 0.3074, 0.6406], ["O", "2i", 0.1869, 0.3216, 0.9883], ["O", "2i", 0.266, 0.1827, 0.3535], ["O", "2i", 0.2935, 0.9639, 0.6885], ["O", "2i", 0.3312, 0.9347, 0.2043], ["O", "2i", 0.3748, 0.6112, 0.1974], ["O", "2i", 0.3871, 0.704, 0.454], ["O", "2i", 0.409, 0.7719, 0.9147]], "relaxed_in": "r²SCAN", "starting_structure": "a measured one from the Crystallography Open Database"}, "ground_state": {"method": "r²SCAN", "program": "dft", "energy_above_hull_meV_per_atom": 0, "magnetic_order": "none"}, "notes_on_the_results": {"notes": ["Of the 5.48 that the ions add to the mean permittivity, 0.64 comes from the vibration at 86 cm⁻¹ (kinetic energy 58% Sr and 36% O) and 0.52 from that at 148 cm⁻¹ (55% Sr and 34% O). The polar vibrations' mean frequency, weighted by what each adds and taken over inverse squares, is 153 cm⁻¹.", "The lowest optical vibration's kinetic energy is 42% O, 36% Ge and 17% Sr, and the highest one's 73% B and 27% O.", "The structure's symmetry forbids piezoelectricity."]}, "run_times": {"this_property": ["r²SCAN DFPT Γ-point phonons, permittivity and Born charges with their ground state (27 atoms, 36 k-points, further k-points of its own for the field's response): 73 s on 16 vCPUs (AMD EPYC)."]}}